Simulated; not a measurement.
{"formula": "AcOBr", "space_group": "P4/nmm", "property": "infrared spectrum", "method": {"name": "r²SCAN, from the harmonic vibrations at Γ and the Born charges", "program": "dft", "known_error": "In our tests of r²SCAN on 200 measured infrared and Raman lines of 41 crystals, half of the frequencies were within 1.6% and nine in ten within 7%, soft ones worst, but no intensity was compared with a measurement."}, "notes": ["By symmetry, the optical modes are 2A1g + B1g + 3Eg, seen in Raman spectra alone; and 2A2u + 2Eu, seen in infrared spectra alone.", "Only a few kinds of bond are examined in naming a mode's motion, so it may also stretch others.", "The lines are at their harmonic, transverse frequencies. Stability away from Γ wasn't calculated. Intensities are areas, averaged over directions and for a mole of the formula as it's written. A relative one has the largest as 100, and is null where symmetry forbids the line. Brackets give the direction of the field that is absorbed. Only the main shares of the kinetic energy are given.", "The values leave out spin–orbit coupling.", "The remaining notes are on the crystal's structure and ground state.", "The gap in r²SCAN is typically 20 to 30% too narrow, by our tests.", "With spin–orbit coupling a gap in r²SCAN is usually too narrow, so it needn't be nearer the real one than the gap without."], "structure": {"origin_choice": 2, "cell": {"a": 4.307, "c": 7.602}, "sites": [["Ac", "2c", 0.25, 0.25, 0.1642], ["O", "2a", 0.75, 0.25, 0], ["Br", "2c", 0.25, 0.25, 0.6363]], "relaxed_in": "r²SCAN", "starting_structure": "a measured one from the Crystallography Open Database"}, "values": {"infrared_active_lines": 4, "strongest_line_cm-1": 281, "its_intensity_km_per_mol": 1143, "total_intensity_km_per_mol": 1655, "highest_polar_longitudinal_frequency_cm-1": 500, "lines": [{"frequency_cm-1": 85, "symmetry": "Eu (⊥ c)", "relative_intensity": 9, "raman_active": false, "kinetic_energy": "Br 75%, Ac 25%"}, {"frequency_cm-1": 91, "symmetry": "A2u (∥ c)", "relative_intensity": 5, "raman_active": false, "kinetic_energy": "Br 74%, Ac 26%"}, {"frequency_cm-1": 91, "symmetry": "Eg", "relative_intensity": null, "raman_active": true, "kinetic_energy": "Ac 77%, Br 23%"}, {"frequency_cm-1": 111, "symmetry": "A1g", "relative_intensity": null, "raman_active": true, "kinetic_energy": "Br 78%, Ac 22%"}, {"frequency_cm-1": 113, "symmetry": "Eg", "relative_intensity": null, "raman_active": true, "kinetic_energy": "Br 77%, Ac 23%"}, {"frequency_cm-1": 149, "symmetry": "A1g", "relative_intensity": null, "raman_active": true, "kinetic_energy": "Ac 78%, Br 22%"}, {"frequency_cm-1": 281, "symmetry": "Eu (⊥ c)", "relative_intensity": 100, "raman_active": false, "kinetic_energy": "O 95%", "motion": "stretches Ac–O"}, {"frequency_cm-1": 313, "symmetry": "B1g", "relative_intensity": null, "raman_active": true, "kinetic_energy": "O 100%", "motion": "stretches Ac–O"}, {"frequency_cm-1": 389, "symmetry": "Eg", "relative_intensity": null, "raman_active": true, "kinetic_energy": "O 100%", "motion": "stretches Ac–O"}, {"frequency_cm-1": 430, "symmetry": "A2u (∥ c)", "relative_intensity": 30, "raman_active": false, "kinetic_energy": "O 95%", "motion": "stretches Ac–O"}]}, "ground_state": {"method": "r²SCAN", "program": "dft", "energy_above_hull_meV_per_atom": 0, "magnetic_order": "none"}, "notes_on_the_results": {"notes": ["The Born charges, as means over directions and each element's atoms, are 4.09 for Ac, −2.72 for O and −1.37 for Br."]}, "run_times": {"this_property": ["r²SCAN DFPT Γ-point phonons, permittivity and Born charges with their ground state (6 atoms, 64 k-points, 64-point k-mesh for the field's response in a reduced basis, 384-point k-mesh for the sum of the electric susceptibility): 2.3 min on 4 vCPUs (AMD EPYC)."]}}